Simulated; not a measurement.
{"formula": "Zn3Se2S", "space_group": "Cc", "property": "point defect", "of": {"defect": "Cr on Zn's site", "site": ["Zn", "4a", 0.0186, 0.4165, 0.0135]}, "method": {"name": "r²SCAN supercell at one k-point, searched from several starting structures in PBEsol, corrected for its size, and set against HSE06's band edges", "program": "VASP 6.6.1, with our DFT code for the band edges and the permittivity, and pydefect 0.10.1 for the correction", "known_error": "Twenty-nine levels of Ti to Cu, nearly all in tetrahedral semiconductors, were 0.2 eV from measured ones on average, but both in gaps of over 3.5 eV were 0.8 too high; formation energies were 0.5 eV off for Schottky and Frenkel pairs, nearly all in halides, and a like calculation of neutral oxygen vacancies was 0.8 eV off."}, "notes": ["Charges from +4 to −2 were calculated, in a supercell of 48 atoms whose images lie 10.4 Å apart. There, at one mean-value k-point, away from Γ, VASP relaxed 37 defect structures with PBEsol, and then, with r²SCAN, the best at each charge that the defect held. A relaxation stops, often at its first step in the second functional, once it is predicted to gain under 4 meV more in the first or 8 meV in the second, and that gain is counted. One that runs out of steps may have up to 50 meV left. The size correction (after Kumagai and Oba) uses a static permittivity of 9.2. Of three sites it is on the one that is lowest at a charge of +4, by 0.04 and 0.10 eV in PBEsol. Its other charges were started only there, and on another site its levels may differ.", "The remaining notes are on the crystal's structure and ground state.", "The gap in r²SCAN is typically 20 to 30% too narrow, by our tests."], "caution": "Some of these results are doubtful; see the notes after them.", "values": {"host_band_gap_eV": 2.67, "stable_charges": [2, 1, 0, -1], "transition_levels": [{"charges": "+2/+1", "above_valence_band_eV": 0.05, "below_conduction_band_eV": 2.62}, {"charges": "+1/0", "above_valence_band_eV": 0.91, "below_conduction_band_eV": 1.76}, {"charges": "0/-1", "above_valence_band_eV": 2.18, "below_conduction_band_eV": 0.49}], "formation_energy_with_fermi_level_at_valence_band_top_eV": {"+2": 0.01, "+1": 0.06, "0": 0.96, "-1": 3.15}, "formation_energy_with_fermi_level_in_mid_gap_eV": 0.96, "growth_for_these_energies": {"favours_the_defect": "most", "chemical_potentials_from_elements_at_0_K_eV": {"Cr": -0.05, "Zn": -0.15}, "in_equilibrium_with": ["the phases into which the crystal would decompose, in its place", "solid ZnS from the Materials Project", "solid CrZn₂ (structure by analogy)", "solid ZnCr₂S₄ from the Materials Project"]}, "unpaired_electrons": {"+2": 2, "+1": 3, "0": 4, "-1": 5}, "capture_of_a_carrier": {"charge_before": 1, "captures": "electron", "zero_phonon_line_eV": 1.76, "relaxation_energy_eV": 0.31, "mean_phonon_energy_meV": 28, "huang_rhys_factor": 11.3, "classical_barrier_to_nonradiative_capture_eV": 1.68, "emission_peak_if_radiative_eV": 1.45, "emission_width_at_300_K_eV": 0.31}}, "structure": {"cell": {"a": 6.825, "b": 11.823, "c": 6.822, "beta": 109.44}, "sites": [["Zn", "4a", 0, 0.0775, 0], ["Zn", "4a", 0.0034, 0.2432, 0.513], ["Zn", "4a", 0.0186, 0.4165, 0.0135], ["Se", "4a", 0.3817, 0.084, 0.1335], ["Se", "4a", 0.3826, 0.2521, 0.6334], ["S", "4a", 0.3823, 0.4187, 0.1342]], "relaxed_in": "r²SCAN", "starting_structure": "a calculated one from the Alexandria database"}, "ground_state": {"method": "r²SCAN", "program": "our DFT code", "energy_above_hull_meV_per_atom": 5, "magnetic_order": "none"}, "notes_on_the_results": {"notes": ["Aligned by the mean electrostatic potential, HSE06's valence-band top lies 0.36 eV below r²SCAN's, and its conduction-band bottom 0.21 eV above r²SCAN's, whose gap is 2.10 eV with the supercell's settings. Unless it is said below, a deep level stays put while those edges move, so its depth changes by that edge's shift.", "At a charge of +2, with two unpaired electrons and 80% of the atoms' spin on one Cr, it has 1 S at 2.27 Å and 3 Se at 2.38 Å, where Zn had 1 S at 2.34 Å and 3 Se at 2.45 Å. At a charge of +1, with three unpaired electrons and 89% of the atoms' spin on one Cr, it has 1 S at 2.33 Å and 3 Se at 2.45 Å, where Zn had 1 S at 2.34 Å and 3 Se at 2.45 Å. At a charge of 0, with four unpaired electrons and 95% of the atoms' spin on one Cr, it has 1 S at 2.40 Å and 3 Se at 2.49 to 2.54 Å, where Zn had 1 S at 2.34 Å and 3 Se at 2.45 Å. At a charge of −1, with five unpaired electrons and 94% of the atoms' spin on one Cr, it has 1 S at 2.40 Å and 3 Se at 2.54 to 2.57 Å, where Zn had 1 S at 2.34 Å and 3 Se at 2.45 Å.", "These energies put the crystal 5 meV per atom above its competing phases of other formulas, which is within the functional's error, so it is taken as level with them, which narrows the chemical potentials' range or fixes them.", "At a charge of +1 the defect can capture an electron from the conduction-band bottom, which frees 1.76 eV. The atoms then move, by 2.7 amu^½ Å in mass-weighted distance, and give 0.31 eV to phonons, so the emission peaks at 1.45 eV. Of that relaxation, 0.10 eV is the correction for the cell's size, mostly for the ions' polarisation beyond it. The motion and its forces are only those within the cell. By the forces that set off that motion, the phonons' mean energy is 28 meV, and so the Huang–Rhys factor is 11. That makes the band 0.22 eV wide at half its height in the cold, and 0.31 eV at 300 K. The two states' parabolas cross 1.7 eV up, which is the classical barrier to capture without light. Any error in HSE06's gap passes into these energies. Stiff modes rule the phonons' mean energy, so the Huang–Rhys factor is a lower bound. This isn't the light of a transition within Cr's own d or f shells, which wasn't calculated. In our tests in GaN, this method's emission peaks were 0.15 to 0.9 eV too low.", "Where Cr has a partly filled d or f shell, its levels are less sure, since r²SCAN misplaces such a shell. That near the valence-band top, and at so high a charge, (+2/+1) may not lie in the gap at all, given the error of the correction for the cell's size.", "These numbers aren't settled, and are only for information. With the Fermi level at the valence-band top, the formation energy came out at 10.10 eV at a charge of −2.", "With the Fermi level at the valence-band top, the formation energy is 2.37 eV at a charge of +4. By these runs that charge is never stable, and in a larger cell the defect may not keep it.", "The level (+2/+1) lies inside r²SCAN's own valence band, and would leave the gap if it moved with that edge to HSE06's. Only the nearest neighbours are listed, so longer bonds may be left out. HSE06 often makes so wide a gap too narrow, by a few tenths of an eV or, in the widest, by over 2 eV, so levels may lie further from one edge or both than is given, and one just inside the true gap may be missed. The edges' error also passes into the formation energies of charged states, and of those with a shallow or localised carrier."]}, "run_times": {"this_property": ["Our DFT code, r²SCAN single point (12 atoms, 36 k-points): 8 s on 4 vCPUs (AMD EPYC 9R45).", "Our DFT code, HSE06 single point with band energies (12 atoms, 36 k-points, bands at 1 k-point): 87 s on 16 vCPUs (AMD EPYC).", "Our DFT code, r²SCAN single point with band energies (12 atoms, 80 k-points, bands at 4 k-points): 19 s on 4 vCPUs (Intel Xeon).", "Our DFT code, r²SCAN DFPT Γ-point phonons, permittivity and Born charges with their ground state (12 atoms, 4×4×4 k-mesh, 6×6×6 k-mesh for the density and further k-points of its own for the field's response): 2.6 min on 16 vCPUs (AMD EPYC).", "pydefect, finite-size charge corrections, 39 runs: 2 to 3 s each on 4 vCPUs, summing to 83 s.", "Its runs, timed or not, include those on the perfect crystal, and any on an element, but not those behind its hull of competing phases."]}}